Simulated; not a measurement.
{"formula": "LaTaO4", "space_group": "P2_1/c", "property": "vacancy", "of": {"defect": "Ta vacancy", "charge": 0}, "method": {"name": "r²SCAN supercell, relaxed in a fixed cell", "program": "our DFT code", "known_error": "In 25 pure metals the vacancy's energy was 0.3 eV from the measured one on average and up to 1.1 eV off, and five vacancies other than O's in compounds with a gap were 0.2 to 1.1 eV too low; no alloy or metallic compound was checked, and of magnetic compounds only two oxides, whose O vacancies were 0.3 and 0.9 eV too high."}, "notes": ["It is in a supercell of 96 atoms that repeats every 11.2 Å.", "In the compound the chemical potential of Ta is at most its element's, and wherever it is lower, the vacancy costs less by as much.", "Only the neutral defect was calculated, though in a crystal with a gap a charged one may cost less.", "The values leave out spin–orbit coupling.", "The remaining notes are on the crystal's structure and ground state.", "In a wide-gap oxide of Ti, V, Nb, Ta, Mo or W, the gap in r²SCAN is typically 0 to 15% below the measured edge of absorption, by our tests."], "caution": "Some of these results are doubtful; see the notes after them.", "structure": {"cell": {"a": 7.67, "b": 5.576, "c": 7.822, "beta": 101.4}, "sites": [["La", "4e", 0.1552, 0.2275, 0.4027], ["Ta", "4e", 0.3329, 0.7344, 0.197], ["O", "4e", 0.1183, 0.5171, 0.1686], ["O", "4e", 0.1649, -0.01, 0.1368], ["O", "4e", 0.332, 0.6662, 0.9479], ["O", "4e", 0.4474, 0.083, 0.7894]], "relaxed_in": "r²SCAN", "starting_structure": "a measured one from the Crystallography Open Database"}, "values": {"formation_energy_with_its_atom_put_in_its_element_eV": 15.42, "the_same_with_no_atom_moved_eV": 20.15, "element_as": "bcc Ta (space group Im-3m)", "change_of_net_moment_muB": 1.0, "is_lower_by_another_search": true}, "ground_state": {"method": "r²SCAN", "program": "our DFT code", "energy_above_hull_meV_per_atom": 0, "magnetic_order": "none"}, "notes_on_the_results": {"notes": ["Relaxing moves the nearest atoms: 6 O by between 0.69 Å inwards and 0.40 Å outwards. That counts only the distance from the site, and the whole move is up to 1.37 Å. The distances that shorten by 0.4 Å or more, to under 3.6 Å, are 1 O–O from 2.80 to 1.34 Å, 1 O–O from 2.68 to 1.35 Å, 1 La–O from 3.48 to 3.01 Å, 1 La–O from 4.39 to 3.24 Å, 1 La–O from 3.89 to 3.28 Å, 1 La–O from 4.02 to 3.42 Å and 9 more, which may include new bonds.", "The crystal's gap in r²SCAN is 3.98 eV, and the vacancy leaves 1.0 empty states in it, about 1.5 eV above the valence band. Its filled levels lie up to about 0.2 eV above the valence band.", "Many real oxides, nitrides and halides trap a hole on one or two anions beside a cation's vacancy, and a functional without exact exchange tends to spread it. So such a vacancy's empty levels may lie much deeper in the gap, and nothing here shows that it is a shallow acceptor.", "One Ta lies 7.8 Å away, about as far as the supercell reaches, yet its bond to one O, which is 5.9 Å from the defect, goes from 2.04 to 2.17 Å. So the distortion may be that of the defect and its copies together, and a lone one's may differ. A learned potential (PET-OMat) gave DFT its first guess. It also pushed the atoms around this vacancy to look for other minima, and the lowest that it reached in that way led DFT to a higher form. Six further starting structures for DFT had a new bond or two between the vacancy's anions. One of those gave the lowest form. Also relaxed: the same site from a starting structure with bonded anions, 0.06 eV higher (its largest move is O's 2.88 Å, its shortest new contact is O–O at 1.32 Å and its highest filled level lies about 0.3 eV above the valence band); the same site from a starting structure with bonded anions, 0.13 eV higher (its largest move is O's 1.53 Å and its shortest new contact is O–O at 1.33 Å); the same site from a pushed guess, 0.36 eV higher (its largest move is O's 1.38 Å, its shortest new contact is O–O at 1.33 Å and its highest filled level lies about 0.3 eV above the valence band); the same site from its first guess, 0.45 eV higher; the same site from a starting structure with bonded anions, 1.12 eV higher; the same site from a starting structure with bonded anions, 1.32 eV higher; the same site from the undistorted crystal, 2.07 eV higher.", "Our separate study of its charges, by VASP in the same functional, gave the neutral vacancy 15.08 eV against its element. So a lower form may have been missed here, though that study's supercell and single k-point may account for a few tenths of an eV."]}, "run_times": {"this_property": ["The learned potential PET-OMat, relaxations of a supercell with a vacancy (95 atoms, 1 defect position): 7.2 min on 16 vCPUs (AMD EPYC).", "Our DFT code, r²SCAN relaxation in a fixed cell, 19 runs (4 k-points): from 76 s (95 atoms, spin-polarised, 6 steps) to 4.3 min (95 atoms, 22 steps) on 16 vCPUs, summing to 41 min.", "Our DFT code, r²SCAN single point, 23 runs (95 atoms, spin-polarised): from 35 s (4 k-points) to 4.5 min (16 k-points) on 16 vCPUs, summing to 32 min.", "Our DFT code, r²SCAN single point, 2 runs (24 atoms): 12 s (16 k-points) and 24 s (64 k-points) on 4 vCPUs (AMD EPYC).", "Together these used 21 vCPU-hours.", "Its runs, timed or not, include those on the perfect crystal, but not any shared ones behind its element's energy."]}}